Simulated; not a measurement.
{"formula": "Fr2AgScBr6", "space_group": "Fm-3m", "property": "electric field gradients and quadrupole couplings", "method": {"name": "r²SCAN+rVV10", "program": "dft", "known_error": "In our tests on 74 crystals, 83 quadrupole couplings of various elements lay typically 10% from the measured ones, and within 25% four times in five, though small ones can be far off."}, "notes": ["The gradients are for atoms at rest. Vzz is the tensor's principal value of largest size. A coupling is the size of eQVzz/h, for the isotope's tabulated quadrupole moment Q (Stone, IAEA, INDC(NDS)-0833, 2021).", "The values leave out spin–orbit coupling.", "The remaining notes are on the crystal's structure and ground state.", "Nearly all the compounds of Fr from which the hull is built are copies of like elements' compounds, so a missing competing phase is likelier than usual.", "r²SCAN+rVV10 puts Cu's and Ag's filled d levels too high, so such a compound's gap is typically 1 to 2 eV too narrow, and can close."], "values": {"sites": {"Fr": {"Vzz_1e21_V_per_m2": 0.0}, "Ag": {"Vzz_1e21_V_per_m2": 0.0}, "Sc": {"Vzz_1e21_V_per_m2": 0.0}, "Br": {"Vzz_1e21_V_per_m2": 18.3, "asymmetry": 0.0, "Vzz_axis": "along ⟨100⟩ (along its bonds to Ag and Sc)", "isotope": "79Br", "quadrupole_coupling_size_MHz": 136, "highest_NQR_line_MHz": 68.2}}}, "structure": {"cell": {"a": 10.96}, "sites": [["Fr", "8c", 0.25, 0.25, 0.25], ["Ag", "4a", 0, 0, 0], ["Sc", "4b", 0.5, 0.5, 0.5], ["Br", "24e", 0.2583, 0, 0]], "relaxed_in": "r²SCAN+rVV10", "starting_structure": "a guess, made by putting other elements into another crystal's structure, with its cell estimated from like compounds, by learned potentials and a fit to DFT's volumes"}, "ground_state": {"method": "r²SCAN+rVV10", "program": "dft", "energy_above_hull_meV_per_atom": 0, "magnetic_order": "none"}, "notes_on_the_results": {"notes": ["Among the atoms of Br, Vzz lies along 3 different directions.", "By Löwdin's projections, Br's p orbital along the axis of Vzz holds 1.75 electrons, and the two across it 1.91 each on average. These counts move charge from anions to cations, so they compare only between sites with like neighbours, and to about 0.03 electron. In our tests an imbalance of under 0.2 electron followed the gradient poorly."]}, "run_times": {"this_property": ["r²SCAN+rVV10 single point with electric field gradients (10 atoms, 5×5×5 k-mesh): 24 s on 4 vCPUs (Intel Xeon).", "r²SCAN+rVV10 single point (10 atoms, 5×5×5 k-mesh): 24 s on 4 vCPUs (Intel Xeon).", "Together these used 3.2 vCPU-minutes."]}}